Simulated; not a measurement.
{"formula": "Mg2Pd6Te", "space_group": "P-62m", "property": "Bader charges", "method": {"name": "r²SCAN, with Bader's analysis of the density", "program": "our DFT code", "known_error": "In our tests on over 100 crystals, our DFT code's and VASP's mean charges of an element differed by 0.01 e in the median, and by about 0.3 e at most, in perchlorates, where our DFT code's match a calculation with all the electrons."}, "notes": ["Sites are numbered by element in the order of the structure's list, and are given only where an element's atoms differ by 0.05 e or more.", "A Bader charge is not an oxidation state: in a salt it's usually smaller, and in an alloy it also counts how the atoms share the space.", "Our own script averages the atoms' charges, and gives any maximum of the density on a bond between two like atoms of a non-metal or metalloid to those atoms.", "Electrons between the atoms, as in an electride, count as an atom's unless the density has a maximum there.", "The values leave out spin–orbit coupling."], "structure": {"cell": {"a": 7.458, "c": 3.036}, "sites": [["Mg", "2c", "1/3", "2/3", 0], ["Pd", "3f", 0.3008, 0, 0], ["Pd", "3g", 0.6245, 0, 0.5], ["Te", "1b", 0, 0, 0.5]], "relaxed_in": "r²SCAN", "starting_structure": "a calculated one from the Alexandria database"}, "values": {"mean_charges_e": {"Mg": 1.59, "Pd": -0.58, "Te": 0.3}, "charges_of_unlike_sites_e": {"Pd1": -0.48, "Pd2": -0.68}, "mean_basin_volumes_Å3": {"Mg": 5.6, "Pd": 19.5, "Te": 18.0}}, "ground_state": {"method": "r²SCAN", "program": "our DFT code", "energy_above_hull_meV_per_atom": 102, "magnetic_order": "none"}, "run_times": {"this_property": ["Our DFT code, r²SCAN single point with Bader charges (9 atoms, 784 k-points): 42 s on 4 vCPUs (Intel Xeon)."]}}